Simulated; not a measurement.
{"formula": "LiFeO2", "space_group": "Pna2_1", "property": "orbital make-up of the electronic states", "method": {"name": "r²SCAN+U (U = 2.5 eV on Fe), with Löwdin's projections of the states", "program": "our DFT code", "known_error": "In our tests on eleven compounds of Cr to Ni, VASP's U, which acts on other orbitals than our DFT code's, gave the d states 1 to 9 points more of the valence edge, in one made the lowest empty state another band's, and moved the d states' centre up by up to 0.4 eV and the anion's p down by up to 0.6 in the five where those were compared, while another choice of orbitals often changes a share by 10 to 60% of itself."}, "notes": ["Our DFT code projects the states on free atoms' orbitals, made orthogonal by Löwdin's method, and our own script averages over energy, so counts and shares are approximate.", "A shell's centre is the mean energy of the middle 80% of its filled states, over all its element's atoms, and its marks are the means around their 10% and 90% points. Its count includes its share of the bonds, so a formally empty shell has one too.", "What a shell has below the lowest energy that is counted, as in the 2s bands of N, O and F, is left out, so its count can be short.", "Energies are from the valence-band top, and states are counted down to −12 eV. A shell may have gaps between its marks, so its centre is a mean and needn't be a level. Weight in a distant band can pull a mark far out, and the centre too.", "The U lowers the filled states of the shell that it acts on and raises the empty ones, so these figures depend on its size.", "The shares of the highest filled and the lowest empty state are means over any states that are degenerate with them. Those within 0.3 eV can differ, since a flatter band nearby can outweigh that state.", "The rest of the states lies in shells that aren't named, such as most elements' outer s, or in no orbital, as between the atoms. Most metals' empty p shells aren't projected on, so their neighbours' counts and shares take in part of that weight.", "The remaining notes are on the crystal's structure and ground state.", "In our tests on oxides, the gap in r²SCAN with a U missed measured ones by 0.5 eV on average, and was about as often too wide as too narrow.", "r²SCAN+U can choose the wrong magnetic order, or give one to a crystal that really has none."], "caution": "The crystal's structure or ground state is in some doubt; see the notes after the results.", "structure": {"cell": {"a": 5.484, "b": 6.37, "c": 5.055}, "sites": [["Li", "4a", 0.0821, 0.1245, 0], ["Fe", "4a", 0.0854, 0.6262, 0.004], ["O", "4a", 0.0735, 0.6146, 0.3754], ["O", "4a", 0.0892, 0.1354, 0.3936]], "relaxed_in": "r²SCAN+U (U = 2.5 eV on Fe)", "starting_structure": "a calculated one from the Materials Cloud three-dimensional crystals database, as copied in the data set Massive Atomic Diversity"}, "values": {"filled_shells": {"Fe 3d": {"electrons_per_atom": 5.7, "centre_eV": -4.66, "lower_mark_eV": -5.9, "upper_mark_eV": -0.8}, "O 2p": {"electrons_per_atom": 5.2, "centre_eV": -2.13, "lower_mark_eV": -4.8, "upper_mark_eV": -0.4}}, "shares_within_0.3_eV_of_the_valence_band_top_percent": {"O 2p": 78, "Fe 3d": 19, "the rest": 3}, "shares_within_0.3_eV_of_the_conduction_band_bottom_percent": {"Fe 3d": 86, "O 2p": 12, "the rest": 2}, "shares_of_the_highest_filled_state_percent": {"O 2p": 81, "Fe 3d": 17, "the rest": 2}, "shares_of_the_lowest_empty_state_percent": {"Fe 3d": 91, "O 2p": 7, "the rest": 2}}, "ground_state": {"method": "r²SCAN+U", "program": "our DFT code", "energy_above_hull_meV_per_atom": 12, "magnetic_order": "antiferromagnetic"}, "notes_on_the_results": {"notes": ["The remaining notes are on the crystal's structure and ground state.", "The crystal lies 12 meV per atom above another structure of this formula, one from the Materials Project in space group I4_1/amd."]}, "run_times": {"this_property": ["Our DFT code, r²SCAN+U single point with density of states (16 atoms, 100 k-points, 990-point k-mesh for the density of states, spin-polarised): 84 s on 16 vCPUs (AMD EPYC)."]}}